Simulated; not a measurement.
{"formula": "MgAgSb", "space_group": "I-4c2", "property": "point defect", "of": {"defect": "C on Sb's site"}, "method": {"name": "r²SCAN supercell at one k-point, searched from several starting structures in PBEsol, corrected for its size, and set against HSE06's band edges", "program": "VASP 6.6.1, with our DFT code for the band edges and the permittivity, and pydefect 0.10.1 for the correction", "known_error": "Twenty-four acceptors' levels were 0.26 eV from measured ones on average, and mostly too deep; formation energies were 0.5 eV off for Schottky and Frenkel pairs, nearly all in halides, and a like calculation of neutral oxygen vacancies was 0.8 eV off."}, "notes": ["Charges from +1 to −1 were calculated, in a supercell of 96 atoms whose images lie 13.0 Å apart. There, at one mean-value k-point, away from Γ, VASP relaxed nine defect structures with PBEsol, and then, with r²SCAN, the best at each charge that the defect held. A relaxation stops, often at its first step in the second functional, once it is predicted to gain under 4 meV more in the first or 8 meV in the second, and that gain is counted. One that runs out of steps may have up to 50 meV left. The size correction (after Kumagai and Oba) uses a static permittivity of 31 to 32 by axis.", "Only the nearest neighbours are listed, so longer bonds may be left out."], "caution": "Some of these results are doubtful; see the notes after them.", "structure": {"cell": {"a": 9.221, "c": 12.653}, "sites": [["Mg", "16i", 0.0276, 0.2809, 0.1133], ["Ag", "4a", 0, 0, 0.25], ["Ag", "4b", 0, 0, 0], ["Ag", "8e", 0.2801, 0.2801, 0.25], ["Sb", "16i", 0.0267, 0.2661, 0.3832]], "relaxed_in": "r²SCAN", "starting_structure": "a measured one from the Crystallography Open Database"}, "values": {"host_band_gap_eV": 0.3, "stable_charges": [0, -1], "transition_levels": [{"charges": "0/-1", "above_valence_band_eV": 0.0, "below_conduction_band_eV": 0.29, "kind": "shallow acceptor"}], "formation_energy_with_fermi_level_at_valence_band_top_eV": {"0": 4.08, "-1": 4.08}, "formation_energy_with_fermi_level_in_mid_gap_eV": 3.94, "growth_for_these_energies": {"favours_the_defect": "most", "chemical_potentials_from_elements_at_0_K_eV": {"C": 0.0, "Sb": 0.0}, "in_equilibrium_with": ["the phases into which the crystal would decompose, in its place", "elemental C", "elemental Sb"]}}, "ground_state": {"method": "r²SCAN", "program": "our DFT code", "energy_above_hull_meV_per_atom": 23, "magnetic_order": "none"}, "notes_on_the_results": {"notes": ["Aligned by the mean electrostatic potential, HSE06's valence-band top lies 0.17 eV below r²SCAN's, and its conduction-band bottom 0.09 eV below r²SCAN's, whose gap is 0.22 eV with the supercell's settings. These values leave out spin–orbit coupling, which hardly changes the ground state's gap. Unless it is said below, a deep level stays put while those edges move, so its depth changes by that edge's shift.", "The level (0/−1) is shallow: no deeper state of its hole was found by a search that began in PBEsol, and a hydrogen-like model with a calculated band mass of 0.26 free-electron masses binds it by under 0.01 eV.", "At a charge of −1, it has 4 Mg at 2.20 to 2.35 Å and 2 Ag at 2.28 to 2.47 Å, where Sb had 4 Ag at 2.86 to 2.99 Å and 5 Mg at 2.96 to 3.42 Å (of which 1 Mg is now 4.06 Å away and 2 Ag are now 3.11 to 3.73 Å away), and lies 0.7 Å off the site, and one Mg atom has moved 1.2 Å towards the defect's site.", "These energies put the crystal 23 meV per atom above its competing phases of other formulas, which is within the functional's error, so it is taken as level with them, which narrows the chemical potentials' range or fixes them.", "Another form of this crystal is 3 meV per atom lower, so this one may be unstable to a distortion that this supercell can't hold.", "The remaining notes are on the crystal's structure and ground state.", "In r²SCAN, a gap as narrow as this crystal's is often half the real one, or less."]}, "run_times": {"this_property": ["Our DFT code, r²SCAN single point (24 atoms, 16 k-points): 24 s on 4 vCPUs (Intel Xeon).", "Our DFT code, HSE06 single point with band energies, 3 runs (24 atoms, 3×3×3 k-mesh): from 3.2 min (bands at 4 k-points) to 5.4 min (bands at 10 k-points) on 32 vCPUs (Intel Xeon), summing to 14 min.", "Our DFT code, r²SCAN single point with band energies (24 atoms, 75 k-points, bands at 4 k-points): 71 s on 4 vCPUs (Intel Xeon).", "Our DFT code, r²SCAN DFPT Γ-point phonons, permittivity and Born charges with their ground state (24 atoms, 75 k-points, 8×8×8 k-mesh for the density and further k-points of its own for the field's response): 21 min on 16 vCPUs (Intel Xeon).", "pydefect, finite-size charge corrections, 7 runs: 1 to 2 s each on 4 vCPUs (AMD EPYC), summing to 13 s.", "Its runs, timed or not, include those on the perfect crystal, and any on an element, but not those behind its hull of competing phases."]}}